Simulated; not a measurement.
{"material": "amorphous SiO₂/largely crystalline HfO₂ with an oxide layer of 75% Y and 25% Mg", "family": "dipole layers between amorphous silica and largely crystalline hafnia", "design": {"dopant": "Mg", "codopant": "Y", "share": 75}, "added_cations_1e14_per_cm2": {"Mg": 1.81, "Y": 5.44}, "method": "Learned potentials made this structure. NEP89 quenched the two films, and PET-MAD relaxed them, and then, with every mass set to 25 u, melted the middle of the stack at 5000 K, held it at 3200 K for 4.5 ps, cooled it to 1400 K in 9 ps and then to 100 K, and relaxed it. r²SCAN at 500 eV (PAW, Γ point, dipole correction) then relaxed it for up to 12 steps, towards 0.12 eV/Å. Atoms tagged 0 stayed where the potentials put them, and those tagged 2 moved as one body. The undoped stacks' and crystalline oxides' values were calculated beforehand in the DFT code, with the same PAW files. A threshold shift is the vacuum step of a blank, which is the same stack with a layer of HfO₂, less this stack's.", "check_against_measurements": "This method missed its check: for six elements, differences between mean shifts were 0.32 V off, where 0.25 was allowed and predicting no change gives 0.44. That supports a large change's direction, and not its size. The other quantities are unchecked. Measured with Y alone, in other stacks: −0.14 V for 0.1 nm of its oxide, and −0.22 V for 0.7 nm (Zheng et al., IEEE Transactions on Electron Devices, 2022).", "limits": "There is no silicon channel, gate metal or fixed charge, and the layer was put at the interface by hand. The potentials have no explicit long-range electrostatics. PET-MAD's energies favour large dipoles more than r²SCAN's do, so it probably exaggerates differences between layers. The slab's free faces can set its gap. The melt's height is fixed by an assumed volume for each oxide, which the added thickness mostly repeats.", "note": "This is one small glass. Its step scatters from glass to glass by 0.6 to 1.2 V, depending on the layer, so only the mean of many is a prediction. A state's shares are as the DFT code divides it among the atoms, and another division would give other shares.", "zero_of_the_shifts": "The blank only adds HfO₂ to HfO₂, which should shift nothing, yet its vacuum step lies 0.26 ± 0.05 V from that of the stack with no layer, for an unknown cause. So the zero of these shifts is unsure by about that much, and those from the blank were mostly more negative than the measured ones.", "threshold_shift_of_all_cells_V": {"mean": -0.417, "standard_error": 0.074, "cells": 127, "mean_from_the_stack_with_no_layer": -0.151}, "r2SCAN": {"vacuum_step_hafnia_less_silica_eV": -1.2, "slab_gap_eV": 4.237, "highest_filled_state_shares": {"O": 0.94, "Si": 0.01, "Hf": 0.01, "Y": 0.04, "Mg": 0.0}, "lowest_empty_state_shares": {"O": 0.46, "Si": 0.01, "Hf": 0.38, "Y": 0.15, "Mg": 0.01}, "threshold_shift_V": 0.426, "largest_force_left_eV_per_angstrom": 0.103, "dopants": {"Mg": {"effective_coordination_number": 4.68, "oxygen_bond_angstrom": 2.087, "share_of_its_oxygens_on_Si": 0.11, "share_of_its_oxygens_on_Hf": 0.89}, "Y": {"effective_coordination_number": 5.4, "oxygen_bond_angstrom": 2.275, "share_of_its_oxygens_on_Si": 0.5, "share_of_its_oxygens_on_Hf": 0.55}}, "Si_O_Si_bridges": 43, "oxygens_on_one_Si": 10, "O_O_bonds": 0}, "structure_from_the_learned_potentials": {"cell_angstrom": [10.5, 10.5, 29.0], "elements": "O O O O O O Si O O O O Si O Si O O O O O O Si Si O O O Si O O Si Si O O Si O O O Si Si O O O Si O Si O Si O O O O O Si Si Si O O Si Si O Si O Si O Si O O O Si O O O Si O O O Hf O O O Hf Hf Hf O O O Hf Hf O O O O O O O O O O O Hf O O Hf O Hf O Hf O O Hf Hf O O Hf O O Hf Hf Hf O O O O O Hf Hf Hf O O O O O O Hf O O O Hf Hf O O Hf Hf O O O Y O Y Mg Y Y O O O O O O Y O O Mg Y O", "tags": "1000110101101101010001000110101111010011010010111001100011011011001000101211222212112122121222211111122121122121211221122221211112122112111222121111111111111111111", "positions_angstrom": [[7.996, 6.884, 12.579], [0.661, 9.747, 8.353], [6.392, 0.08, 6.089], [7.056, 6.276, 7.978], [5.715, 5.897, 11.764], [6.56, 4.404, 9.772], [3.548, 4.322, 8.6], [1.543, 8.451, 15.356], [1.014, 5.761, 5.731], [1.872, 8.688, 10.243], [5.812, 7.639, 13.769], [2.032, 4.522, 6.029], [6.648, 8.492, 11.2], [5.905, 9.434, 10.065], [0.21, 8.219, 6.235], [8.859, 1.91, 9.636], [8.786, 9.761, 7.078], [1.729, 4.201, 12.838], [6.623, 9.384, 8.503], [3.448, 2.837, 9.248], [7.683, 5.137, 8.909], [3.333, 0.136, 13.238], [4.848, 4.446, 7.631], [6.923, 8.059, 6.153], [3.56, 4.6, 5.378], [10.289, 6.253, 9.714], [3.988, 5.177, 9.914], [0.083, 6.417, 8.142], [1.582, 10.141, 9.589], [8.781, 2.547, 8.103], [5.763, 0.486, 10.755], [10.047, 5.504, 12.538], [1.25, 4.293, 14.412], [4.403, 1.363, 13.058], [0.452, 0.403, 5.975], [10.278, 3.093, 11.454], [10.4, 6.648, 6.532], [6.131, 1.59, 6.656], [0.898, 5.212, 10.338], [10.156, 8.092, 13.332], [1.228, 3.154, 5.581], [0.546, 4.472, 11.744], [7.602, 1.926, 7.215], [0.953, 1.858, 6.542], [10.11, 7.488, 10.774], [5.069, 4.354, 6.024], [8.794, 5.656, 9.934], [4.489, 8.612, 10.019], [5.075, 3.214, 11.432], [2.431, 1.623, 7.151], [10.278, 2.245, 7.596], [9.915, 1.592, 10.882], [5.573, 1.706, 11.913], [3.51, 1.493, 8.343], [5.62, 2.829, 5.704], [5.017, 1.381, 7.809], [6.441, 7.278, 12.318], [5.308, 4.681, 10.769], [8.871, 6.285, 6.045], [3.248, 8.53, 11.094], [0.77, 0.816, 10.372], [7.275, 6.494, 6.387], [3.183, 7.399, 12.217], [9.562, 7.061, 12.252], [2.263, 4.556, 7.641], [8.531, 4.134, 7.971], [6.901, 2.0, 12.758], [10.399, 9.663, 6.908], [6.222, 5.468, 5.632], [3.064, 0.186, 9.152], [2.056, 3.27, 15.41], [7.186, 9.444, 6.968], [9.452, 1.616, 17.96], [4.247, 10.404, 23.61], [1.62, 1.92, 17.725], [9.571, 7.911, 19.445], [9.483, 2.757, 21.609], [7.743, 7.964, 23.565], [7.749, 10.406, 23.613], [5.994, 4.005, 23.193], [6.17, 2.72, 19.379], [7.746, 1.346, 22.088], [6.373, 9.579, 16.688], [7.816, 1.779, 20.073], [4.244, 2.711, 23.56], [0.543, 0.156, 18.424], [4.249, 6.591, 22.087], [9.496, 0.227, 21.799], [7.753, 4.071, 18.841], [4.243, 5.154, 23.618], [8.748, 1.616, 15.42], [2.489, 2.751, 21.607], [0.749, 5.151, 23.622], [9.491, 8.005, 21.607], [5.998, 0.228, 21.795], [8.046, 6.408, 15.846], [8.676, 9.244, 15.372], [3.815, 9.558, 14.369], [2.315, 2.734, 19.443], [7.838, 7.056, 19.926], [10.065, 6.88, 17.751], [5.998, 9.256, 23.185], [5.992, 2.754, 21.604], [0.915, 5.486, 18.41], [7.744, 5.156, 23.622], [9.399, 2.989, 19.442], [4.148, 1.219, 16.434], [0.739, 2.709, 23.563], [9.493, 4.006, 23.197], [7.198, 5.132, 17.078], [5.998, 5.475, 21.803], [4.252, 1.837, 19.681], [7.746, 6.594, 22.092], [4.176, 6.682, 19.898], [0.81, 9.139, 19.703], [2.5, 9.253, 23.185], [0.75, 6.588, 22.09], [8.206, 0.129, 16.785], [10.126, 4.091, 17.481], [2.505, 8.0, 21.6], [7.738, 2.713, 23.565], [4.253, 7.962, 23.558], [9.497, 5.479, 21.81], [2.744, 8.335, 19.45], [4.246, 1.342, 22.085], [0.103, 2.48, 16.335], [2.543, 9.926, 18.053], [6.008, 6.59, 17.778], [0.695, 1.454, 19.996], [0.754, 7.959, 23.557], [9.171, 9.574, 18.268], [2.497, 5.473, 21.8], [9.497, 9.258, 23.19], [0.669, 4.0, 19.812], [2.712, 4.368, 18.333], [0.747, 10.4, 23.616], [4.139, 5.801, 17.904], [5.01, 0.062, 17.791], [6.538, 1.304, 17.973], [2.494, 0.225, 21.796], [0.745, 1.341, 22.09], [2.495, 4.005, 23.193], [0.676, 6.646, 20.016], [5.998, 8.004, 21.6], [0.269, 0.332, 16.246], [4.412, 3.328, 15.839], [6.647, 3.877, 15.56], [10.181, 10.242, 13.872], [5.978, 7.646, 19.595], [2.394, 10.373, 15.871], [10.196, 7.292, 15.537], [9.41, 0.788, 12.182], [5.293, 3.987, 17.902], [3.267, 10.002, 11.791], [1.84, 0.588, 13.779], [4.666, 9.132, 19.181], [1.296, 5.821, 14.914], [8.082, 3.136, 14.017], [2.429, 6.976, 17.972], [10.239, 3.629, 14.606], [6.974, 8.07, 15.337], [3.23, 7.315, 14.354], [4.043, 5.59, 15.911]]}, "structure_after_r2SCAN": {"cell_angstrom": [10.5, 10.5, 29.0], "elements": "O O O O O O Si O O O O Si O Si O O O O O O Si Si O O O Si O O Si Si O O Si O O O Si Si O O O Si O Si O Si O O O O O Si Si Si O O Si Si O Si O Si O Si O O O Si O O O Si O O O Hf O O O Hf Hf Hf O O O Hf Hf O O O O O O O O O O O Hf O O Hf O Hf O Hf O O Hf Hf O O Hf O O Hf Hf Hf O O O O O Hf Hf Hf O O O O O O Hf O O O Hf Hf O O Hf Hf O O O Y O Y Mg Y Y O O O O O O Y O O Mg Y O", "tags": "1000110101101101010001000110101111010011010010111001100011011011001000101211222212112122121222211111122121122121211221122221211112122112111222121111111111111111111", "positions_angstrom": [[8.225, 6.954, 12.437], [0.661, 9.747, 8.353], [6.392, 0.08, 6.089], [7.056, 6.276, 7.978], [5.858, 5.939, 11.709], [6.56, 4.378, 9.731], [3.548, 4.322, 8.6], [2.121, 8.32, 15.181], [1.014, 5.761, 5.731], [1.923, 8.731, 10.293], [6.149, 7.533, 13.804], [2.032, 4.522, 6.029], [6.679, 8.556, 11.221], [5.957, 9.465, 10.042], [0.21, 8.219, 6.235], [8.898, 1.93, 9.655], [8.786, 9.761, 7.078], [2.039, 4.125, 12.53], [6.623, 9.384, 8.503], [3.448, 2.837, 9.248], [7.683, 5.137, 8.909], [3.687, 0.144, 13.099], [4.848, 4.446, 7.631], [6.923, 8.059, 6.153], [3.56, 4.6, 5.378], [10.302, 6.181, 9.676], [4.006, 5.209, 9.896], [0.083, 6.417, 8.142], [1.595, 10.14, 9.58], [8.781, 2.547, 8.103], [5.87, 0.546, 10.644], [10.326, 5.543, 12.516], [1.822, 4.152, 14.164], [4.725, 1.404, 13.005], [0.452, 0.403, 5.975], [10.291, 3.134, 11.501], [10.4, 6.648, 6.532], [6.131, 1.59, 6.656], [0.93, 5.116, 10.204], [10.509, 8.09, 13.178], [1.228, 3.154, 5.581], [0.714, 4.463, 11.665], [7.602, 1.926, 7.215], [0.953, 1.858, 6.542], [10.234, 7.456, 10.661], [5.069, 4.354, 6.024], [8.802, 5.625, 9.945], [4.565, 8.625, 9.896], [5.083, 3.271, 11.394], [2.431, 1.623, 7.151], [10.278, 2.245, 7.596], [9.971, 1.618, 10.879], [5.758, 1.803, 11.767], [3.51, 1.493, 8.343], [5.62, 2.829, 5.704], [5.017, 1.381, 7.809], [6.649, 7.286, 12.284], [5.342, 4.735, 10.742], [8.871, 6.285, 6.045], [3.374, 8.57, 11.015], [0.805, 0.84, 10.357], [7.275, 6.494, 6.387], [3.417, 7.426, 12.112], [9.792, 7.077, 12.176], [2.263, 4.556, 7.641], [8.531, 4.134, 7.971], [7.14, 2.174, 12.454], [10.399, 9.663, 6.908], [6.222, 5.468, 5.632], [3.064, 0.186, 9.152], [2.708, 3.13, 15.066], [7.186, 9.444, 6.968], [10.157, 1.503, 17.699], [5.061, 10.274, 23.272], [2.331, 1.759, 17.397], [10.336, 7.745, 19.132], [10.297, 2.628, 21.271], [8.557, 7.834, 23.227], [8.563, 10.277, 23.275], [6.808, 3.875, 22.855], [6.976, 2.645, 19.067], [8.56, 1.217, 21.75], [6.977, 9.453, 16.644], [8.615, 1.69, 19.752], [5.058, 2.581, 23.222], [1.214, 0.018, 18.193], [5.063, 6.461, 21.749], [10.31, 0.097, 21.461], [8.531, 3.969, 18.513], [5.057, 5.024, 23.28], [9.42, 1.35, 15.161], [3.303, 2.621, 21.27], [1.563, 5.021, 23.285], [10.305, 7.875, 21.269], [6.812, 0.098, 21.458], [8.741, 6.208, 15.512], [9.226, 9.054, 15.32], [4.298, 9.524, 14.1], [3.082, 2.602, 19.082], [8.603, 6.889, 19.599], [10.8, 6.714, 17.453], [6.812, 9.126, 22.847], [6.806, 2.625, 21.267], [1.717, 5.357, 18.048], [8.558, 5.026, 23.284], [10.183, 2.91, 19.13], [4.823, 1.109, 16.208], [1.553, 2.579, 23.225], [10.307, 3.876, 22.859], [7.916, 4.916, 16.709], [6.812, 5.346, 21.465], [5.046, 1.662, 19.322], [8.56, 6.464, 21.755], [4.986, 6.506, 19.545], [1.555, 8.983, 19.403], [3.314, 9.123, 22.848], [1.564, 6.458, 21.752], [8.805, -0.013, 16.669], [10.896, 3.93, 17.195], [3.319, 7.87, 21.263], [8.552, 2.583, 23.228], [5.067, 7.832, 23.22], [10.311, 5.349, 21.473], [3.489, 8.163, 19.141], [5.06, 1.212, 21.747], [0.788, 2.299, 16.057], [3.306, 9.834, 17.859], [6.756, 6.521, 17.292], [1.475, 1.353, 19.684], [1.568, 7.829, 23.219], [9.828, 9.459, 18.136], [3.311, 5.343, 21.462], [10.311, 9.128, 22.853], [1.49, 3.888, 19.477], [3.497, 4.208, 17.975], [1.561, 10.27, 23.278], [4.919, 5.653, 17.534], [5.612, 0.044, 17.686], [7.258, 1.23, 17.692], [3.308, 0.095, 21.459], [1.559, 1.211, 21.752], [3.309, 3.875, 22.855], [1.533, 6.518, 19.667], [6.812, 7.874, 21.263], [0.9, 0.12, 16.093], [5.108, 3.133, 15.419], [7.376, 3.645, 15.247], [10.615, 10.175, 13.852], [6.749, 7.536, 19.226], [3.034, 10.234, 15.714], [10.789, 7.127, 15.26], [9.574, 0.883, 12.268], [6.088, 3.898, 17.599], [3.485, 10.067, 11.65], [2.232, 0.569, 13.733], [5.374, 9.007, 18.995], [1.925, 5.666, 14.696], [8.739, 2.795, 13.635], [3.229, 6.853, 17.596], [10.822, 3.491, 14.405], [7.478, 7.842, 15.386], [3.775, 7.208, 14.202], [4.73, 5.358, 15.57]]}, "run_times": ["melt and quench of 2 cells with the learned potential PET-MAD, 64 runs (163 atoms): 2,088 to 6,359 s each on 4 vCPUs (AMD EPYC, Intel Xeon).", "r²SCAN relaxation, 127 runs (163 atoms): 118 to 863 s each on 16 vCPUs (AMD EPYC, Intel Xeon).", "HSE06 single point, 4 runs (163 atoms): 732 to 803 s each on 16 vCPUs (AMD EPYC, Intel Xeon)."]}